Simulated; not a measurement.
{"formula": "YNi2B2C", "space_group": "I4/mmm", "property": "the elastic constants, and the bulk, shear and Young's moduli", "method": {"name": "small strains, starting from the crystal as relaxed in rVV10", "program": "VASP 6.6.1", "run_in": "rVV10", "as_run": ["VASP strained the relaxed crystal, in rVV10."], "in_general": "The cell is strained slightly along each independent direction, its atoms are relaxed, and the elastic constants are read from the stresses, in the ground state's own method and magnetic order. The moduli are Hill's means for a dense polycrystal at 0 K. They say how a perfect crystal gives at first, and nothing of when it yields or breaks. Our DFT code, VASP or ABINIT gives the forces and stresses, and our own scripts fit the constants to them. Outside our DFT code they also relax the atoms, and they correct VASP's stress for its cutoff."}, "notes": ["VASP strained the relaxed crystal, in rVV10."], "structure": {"cell": {"a": 3.559, "c": 10.473}, "sites": [["Y", "2a", 0, 0, 0], ["Ni", "4d", 0, 0.5, 0.25], ["B", "4e", 0, 0, 0.3579], ["C", "2b", 0, 0, 0.5]], "relaxed_in": "rVV10", "starting_structure": "a calculated one from the Materials Project"}, "values": {"bulk_modulus_in_GPa": 177, "shear_modulus_in_GPa": 73, "Young's_modulus_in_GPa": 192}, "notes_on_the_results": {"notes": ["Elastic constants in GPa (atoms relaxed under strains of about 2%, x along a and y in the plane of a and b): C₁₁ = 268, C₁₂ = 132, C₁₃ = 133, C₃₃ = 264, C₄₄ = 59.8, C₆₆ = 124.", "A polycrystal, by Hill's mean: bulk modulus 177 GPa, shear modulus 72.8 GPa, Young's modulus 192 GPa, Poisson's ratio 0.32."]}, "run_times": {"this_calculation": ["The learned potential PET-OMat, finite-difference Hessian to precondition DFT's relaxation, 4 runs (6 atoms): 8 to 9 s each on 4 vCPUs (AMD EPYC), summing to 33 s.", "VASP, rVV10 relaxation in a fixed cell for the elastic constants, 4 runs (6 atoms, 19×19×19 k-mesh, 3 steps): 45 min to 3.0 h each on 16 vCPUs, summing to 6.2 h.", "Together these used 99 vCPU-hours."]}}